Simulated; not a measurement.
{"formula": "CoRhP", "space_group": "P4/nmm", "property": "orbital make-up of the electronic states", "method": {"name": "r²SCAN, with Löwdin's projections of the states", "program": "our DFT code", "known_error": "In our tests on 61 crystals, our DFT code and VASP agreed within 0.05 eV on a centre and 1 point on a share nine times in ten, but another choice of orbitals often changes a share by 10 to 60% of itself, and typically moves a centre by 0.1 eV, or by 0.3 for an early metal's d and 0.7 for a metal's p."}, "notes": ["Our DFT code projects the states on free atoms' orbitals, made orthogonal by Löwdin's method, and our own script averages over energy, so counts and shares are approximate.", "A shell's centre is the mean energy of the middle 80% of its filled states, over all its element's atoms, and its marks are the means around their 10% and 90% points. Its count includes its share of the bonds, so a formally empty shell has one too.", "Energies are from the Fermi level, and states are counted down to −12 eV, or −17 for P 3p. A shell may have gaps between its marks, so its centre is a mean and needn't be a level. Weight in a distant band can pull a mark far out, and the centre too.", "Densities of states are of both spins, and are converged to about 5%, except beside narrow peaks and in dips. Those at the Fermi level are averaged over about 0.1 eV, so beside a steep edge they take in its tail.", "The rest of the states lies in shells that aren't named, such as most elements' outer s, or in no orbital, as between the atoms. Most metals' empty p shells aren't projected on, so their neighbours' counts and shares take in part of that weight.", "The remaining notes are on the crystal's structure and ground state.", "r²SCAN puts the magnetic metals Cr, Fe and Co too low in energy beside many of their compounds, so one that has been made can seem unstable, most of all where that element is among its competing phases.", "r²SCAN can give a metal moments that are too large, or that the real one lacks, and can choose the wrong order."], "structure": {"origin_choice": 2, "cell": {"a": 3.531, "c": 5.681}, "sites": [["Co", "2a", 0.75, 0.25, 0], ["Rh", "2c", 0.25, 0.25, 0.3712], ["P", "2c", 0.25, 0.25, 0.765]], "relaxed_in": "r²SCAN", "starting_structure": "a calculated one from the Alexandria database"}, "values": {"filled_shells": {"Co 3d": {"electrons_per_atom": 7.9, "centre_eV": -2.19, "lower_mark_eV": -5.0, "upper_mark_eV": -0.5}, "Rh 4d": {"electrons_per_atom": 8.2, "centre_eV": -2.77, "lower_mark_eV": -5.8, "upper_mark_eV": -0.7}, "P 3p": {"electrons_per_atom": 3.5, "centre_eV": -5.73, "lower_mark_eV": -7.5, "upper_mark_eV": -2.7}}, "states_at_the_fermi_level_per_eV_per_atom": 0.55, "mean_states_per_eV_per_atom_in_ranges_from_the_fermi_level": {"−1.5 to 0 eV": 1.09, "−0.3 to 0 eV": 0.77, "0 to 0.3 eV": 0.5, "0 to 1.5 eV": 0.32}, "shares_at_the_fermi_level_percent": {"Co 3d": 54, "Rh 4d": 34, "P 3p": 7, "the rest": 5}, "states_at_the_fermi_level_per_eV_per_atom_of_its_element": {"Co 3d": 0.91, "Rh 4d": 0.57, "P 3p": 0.11}}, "ground_state": {"method": "r²SCAN", "program": "our DFT code", "energy_above_hull_meV_per_atom": 47, "magnetic_order": "antiferromagnetic"}, "notes_on_the_results": {"notes": ["Within 1.5 eV of the Fermi level the density of states, per eV and atom and averaged over about 0.1 eV, is highest (1.52) at −0.55 eV. Within 1.5 eV of the Fermi level it is lowest (0.16) at +0.90 eV."]}, "run_times": {"this_property": ["Our DFT code, r²SCAN single point with density of states (12 atoms, 300 k-points, 2,166-point k-mesh for the density of states, spin-polarised): 25 s on 16 vCPUs (AMD EPYC)."]}}